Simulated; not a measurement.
{"formula": "SrBiO3", "space_group": "C2/c", "property": "Bader charges", "method": {"name": "r²SCAN, with Bader's analysis of the density", "program": "our DFT code", "known_error": "In our tests on over 100 crystals, our DFT code's and VASP's mean charges of an element differed by 0.01 e in the median, and by about 0.3 e at most, in perchlorates, where our DFT code's match a calculation with all the electrons."}, "notes": ["Sites are numbered by element in the order of the structure's list, and are given only where an element's atoms differ by 0.05 e or more.", "A Bader charge is not an oxidation state: in a salt it's usually smaller, and in an alloy it also counts how the atoms share the space.", "Our own script averages the atoms' charges, and gives any maximum of the density on a bond between two like atoms of a non-metal or metalloid to those atoms.", "The values leave out spin–orbit coupling."], "values": {"mean_charges_e": {"Sr": 1.63, "Bi": 2.24, "O": -1.29}, "charges_of_unlike_sites_e": {"Bi1": 2.51, "Bi2": 1.98}, "mean_basin_volumes_Å3": {"Sr": 17.4, "Bi": 15.0, "O": 15.2}}, "structure": {"cell": {"a": 10.582, "b": 6.047, "c": 10.328, "beta": 109.21}, "sites": [["Sr", "8f", 0.1371, 0.2038, 0.6311], ["Bi", "4c", 0.25, 0.25, 0], ["Bi", "4e", 0, 0.276, 0.25], ["O", "8f", 0.0786, 0.2313, 0.0647], ["O", "8f", 0.1523, 0.4587, 0.8309], ["O", "8f", 0.1759, 0.027, 0.3736]], "relaxed_in": "r²SCAN", "starting_structure": "a calculated one from the Alexandria database"}, "ground_state": {"method": "r²SCAN", "program": "our DFT code", "energy_above_hull_meV_per_atom": 14, "magnetic_order": "none"}, "notes_on_the_results": {"notes": ["The remaining notes are on the crystal's structure and ground state.", "The crystal lies 14 meV per atom above another structure of this formula, a measured one (COD 1008815) in space group P2_1/c.", "At its size, the gap in r²SCAN is typically 20 to 40% too narrow, by our tests, and can be under half the real one."]}, "run_times": {"this_property": ["Our DFT code, r²SCAN single point with Bader charges (20 atoms, 120 k-points): 12 s on 16 vCPUs (AMD EPYC)."]}}